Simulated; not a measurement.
{"formula": "InSnAsSe", "space_group": "P3m1", "property": "dielectric response", "method": {"name": "r²SCAN perturbation theory for the field, and r²SCAN+rVV10 finite displacements for the vibrations, at 0 K", "program": "dft", "known_error": "In our tests against measurements, in r²SCAN, electronic permittivities of main-group and closed-shell compounds were typically 4% too high (65 crystals), and static ones under 20 were 4% off (85, mostly measured at room temperature)."}, "notes": ["In our tests on crystals that have gaps under 1.5 eV and no Pb or Bi, the electronic permittivity was up to 40% off.", "The indices and the reflectance, at normal incidence, hold well below the gap and above the vibrations, and the polarisability is by Clausius and Mossotti's relation. A single permittivity is a mean over directions, and the single index and the reflectance follow from the mean electronic permittivity. The principal indices are listed lowest first, and the birefringence is their spread.", "Tensors have x along a and y in the plane of a and b, and a Born tensor is that of the atom at its site's listed position, with a row for each direction of the field.", "The listed frequencies are harmonic, at Γ and transverse, with each degenerate set given once. Stability away from Γ wasn't calculated.", "The static permittivity is for a cell that keeps its shape, so it leaves out any part from a piezoelectric strain.", "The values leave out spin–orbit coupling."], "caution": "Some of these results are doubtful; see the notes after them.", "structure": {"cell": {"a": 4.059, "c": 8.163}, "sites": [["In", "1a", 0, 0, 0], ["Sn", "1a", 0, 0, 0.3441], ["As", "1b", "1/3", "2/3", 0.4923], ["Se", "1c", "2/3", "1/3", 0.8485]], "relaxed_in": "r²SCAN+rVV10", "starting_structure": "a calculated one from the Alexandria database"}, "values": {"static_permittivity": 13.2, "electronic_permittivity": 11.1, "ionic_permittivity": 2.08, "refractive_index": 3.33, "principal_refractive_indices": [3.29, 3.29, 3.415], "birefringence": 0.125, "reflectance_below_the_gap": 0.29, "electronic_polarisability_Å3_per_formula_unit": 21.4, "static_permittivity_tensor": [[13.6, 0, 0], [0, 13.6, 0], [0, 0, 12.4]], "electronic_permittivity_tensor": [[10.8, 0, 0], [0, 10.8, 0], [0, 0, 11.7]], "born_charges_e": [{"site": "In", "mean": 2.18, "tensor": [[2.58, 0, 0], [0, 2.58, 0], [0, 0, 1.39]]}, {"site": "Sn", "mean": 1.62, "tensor": [[1.99, 0, 0], [0, 1.99, 0], [0, 0, 0.88]]}, {"site": "As", "mean": -1.56, "tensor": [[-1.92, 0, 0], [0, -1.92, 0], [0, 0, -0.83]]}, {"site": "Se", "mean": -2.24, "tensor": [[-2.64, 0, 0], [0, -2.64, 0], [0, 0, -1.44]]}], "infrared_active_frequencies_cm-1": [41, 112, 175, 194, 216, 232], "permittivity_that_each_adds": [0.0, 0.02, 1.35, 0.21, 0.5, 0.0], "other_optical_frequencies_cm-1": [], "highest_polar_longitudinal_frequency_cm-1": 232}, "ground_state": {"method": "r²SCAN+rVV10", "program": "dft", "energy_above_hull_meV_per_atom": 67, "magnetic_order": "none"}, "notes_on_the_results": {"notes": ["The least direct gap is only 0.46 eV in r²SCAN+rVV10, whose gaps are usually too narrow, so the electronic permittivity and the figures that grow with it may be too large. In our tests r²SCAN's ε∞ was 7% above measurement in GaAs, but 29% in Cu₂O, whose band edge has d states.", "Of the 2.08 that the ions add to the mean permittivity, 1.35 comes from the vibration at 175 cm⁻¹ (kinetic energy 61% Se and 38% In), 0.50 from that at 216 cm⁻¹ (62% As and 38% Sn) and 0.21 from that at 195 cm⁻¹ (41% In, 36% Se and 19% As). The polar vibrations' mean frequency, weighted by what each adds and taken over inverse squares, is 185 cm⁻¹.", "The lowest optical vibration's kinetic energy is 32% In, 32% Sn, 18% As and 18% Se, and the highest one's 45% Sn, 34% As and 16% In.", "The remaining notes are on the crystal's structure and ground state.", "In r²SCAN+rVV10, a gap as narrow as this crystal's is often half the real one, or less."]}, "run_times": {"this_property": ["r²SCAN+rVV10 finite-difference Γ-point phonons with their ground state (4 atoms, 405 k-points): 38 s on 16 vCPUs (Intel Xeon).", "r²SCAN DFPT permittivity and Born charges with their ground state (4 atoms, 405 k-points, 567-point k-mesh for the density and further k-points of its own for the field's response): 77 s on 16 vCPUs (Intel Xeon).", "Together these used 31 vCPU-minutes."]}}